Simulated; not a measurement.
{"material": "amorphous Si₀.₇Mg₀.₃O₁.₀₃N₀.₄₄ on monolayer MoS₂", "family": "amorphous insulators on monolayer channels", "design": {"channel": "MoS2", "host": "Si", "guest": "Mg", "share": 0.3, "nitrogen": 0.3}, "what": "one periodic stack of amorphous Si₀.₇Mg₀.₃O₁.₀₃N₀.₄₄ and monolayer MoS₂, with two interfaces", "formula": "Mg17Mo12H8N26O60S24Si39", "method": "A stack is periodic, with one perfect trigonal prismatic sheet of 12 formula units between the two faces of a film of the insulator. The film was melted and quenched alone by the learned potential PET-MAD, with every mass set to 25 u, and four hydrogens on each face, which extra anions balance (two H₂O in an oxide). Restraints kept it within 21 Å, the anions apart, and each hydrogen on an anion near its face. That potential, with D3's dispersion, laid the sheet on the film and set the stack's height. Then r²SCAN+rVV10 relaxed its atoms for up to about eight steps at Γ, and r²SCAN at one other k-point lined up the sheet and the film's middle by the potentials at their atoms. The insulator's edges are medians over 6 cells of the glass alone, which PET-MAD quenched and r²SCAN relaxed. They are from PBE0 with 1/ε∞ of exact exchange, in one snapshot of PET-MAD's zero-point and 300 K vibrations. The sheet is cut from the 2H crystal, as r²SCAN+rVV10 relaxes that. Its edges are the free sheet's in HSE06, each moved as spin–orbit coupling moves r²SCAN's. The code is our DFT code, but for the crystal, the spin–orbit shifts and the glass's ε∞, which are VASP's.", "check_against_measurements": {"summary": "This method failed its check, against 20 barriers for holes by photoemission on MoS₂ and WS₂ of one or more layers. A change of insulator was 1.31 eV off (root mean square), where 0.5 was allowed and predicting no change gives 1.28. The values were 1.0 eV off, and the worst, one each of TiO₂ and ZnO, 2.5 eV. Three changes of channel on silica were 0.95 eV off, against 0.57. Six conduction edges by internal photoemission were from 0.4 eV too low to 1.4 eV too high. These figures are from before hydrogen was tethered to the anions in the melt. The channel's gap, which the barrier for electrons subtracts, is unchecked, as are the density, the permittivity and the bonds.", "properties": {}}, "caveats": ["The barriers rest on the dipoles of the film's faces, which the potential and the assumed amount of hydrogen set, and the standard errors leave that out. The potential feels no long-range field, and nothing keeps a film unpolarised. So a stack's barriers are for the film's middle, between faces whose own can differ by 2 eV. An insulator that is grown on a sheet may meet it quite differently, and its screening of the sheet's gap isn't included.", "A stack has a gap if r²SCAN gives it over 0.3 eV at its one k-point. The others are averaged in, and the mean is unsound if they are the majority.", "By our own rule, a cell is partly crystallised if its cations' strongest Bragg peak is over half a perfect crystal's. Glassy ones have 0.15 to 0.4 of it, and some lie between.", "The hybrid's gaps of these glasses can miss those of real films by about 2 eV either way. Silica's is 9.9 eV against a measured 8.9 (Afanas'ev and Stesmans, 2000).", "The quick quench leaves defects in some films, such as molecules of water, or silicon with under four anions."], "against_photoemission": "This very pair wasn't compared. In the check's SiO₂ on monolayer MoS₂, the insulator's conduction edge over the channel's valence edge is 1.41 eV above one group's measured value. In the check's SiO₂ on multilayer MoS₂, the insulator's conduction edge over the channel's valence edge is 0.97 eV above one group's measured value. Nitrogen moves the valence edge, and this design may miss by another amount.", "this_stack": {"electron_barrier_ev": 2.466, "hole_barrier_ev": 1.688, "r2scan_gap_at_one_k_point_ev": 1.677}, "mean_of_all_stacks": {"electron_barrier_ev": 2.548, "hole_barrier_ev": 1.61, "percent_with_a_gap": 68.75}, "partly_crystallised": false, "strongest_bragg_peak_of_the_cations": 0.223, "closest_pair_across_without_hydrogen": {"atoms": "S–O", "angstrom": 2.97}, "hydrogens_on_no_anion": 0, "quench_ps": 15.0, "structure_from_learned_potential": {"lattice_angstrom": [[11.0, 0.0, 0.0], [-5.5, 9.526, 0.0], [0.0, 0.0, 25.781]], "sites_fractional": [["Mo", 0.1557, 0.6523, 0.0608], ["S", 0.8246, 0.3212, 0.9997], ["S", 0.8263, 0.3228, 0.1201], ["Mo", 0.3235, 0.9888, 0.0602], ["S", 0.9919, 0.6538, 0.9996], ["S", 0.9903, 0.6544, 0.1206], ["Mo", 0.1579, 0.1549, 0.0594], ["S", 0.8258, 0.8226, 0.9994], ["S", 0.8261, 0.8214, 0.119], ["Mo", 0.3234, 0.4874, 0.059], ["S", 0.9913, 0.1547, 0.9993], ["S", 0.9929, 0.1557, 0.1201], ["Mo", 0.4922, 0.8212, 0.0606], ["S", 0.1569, 0.4881, 0.9992], ["S", 0.1576, 0.4859, 0.1197], ["Mo", 0.4911, 0.3224, 0.0591], ["S", 0.1585, 0.9881, 0.9991], ["S", 0.1577, 0.9894, 0.1202], ["Mo", 0.657, 0.654, 0.059], ["S", 0.3243, 0.3214, 0.9988], ["S", 0.3244, 0.322, 0.1196], ["Mo", 0.8264, 0.9896, 0.0602], ["S", 0.4906, 0.6558, 0.999], ["S", 0.4889, 0.6523, 0.1194], ["Mo", 0.659, 0.1549, 0.0604], ["S", 0.323, 0.8191, 0.0016], ["S", 0.3245, 0.8229, 0.1206], ["Mo", 0.8252, 0.4885, 0.0598], ["S", 0.492, 0.1545, 0.9997], ["S", 0.4907, 0.1565, 0.1199], ["Mo", 0.993, 0.821, 0.0596], ["S", 0.6595, 0.4885, 0.9991], ["S", 0.6573, 0.4884, 0.1193], ["Mo", 0.9918, 0.321, 0.0596], ["S", 0.6601, 0.9884, 0.0007], ["S", 0.659, 0.9883, 0.1208], ["N", 0.9868, 0.5988, 0.7063], ["Si", 0.0823, 0.7831, 0.843], ["O", 0.2268, 0.7017, 0.5812], ["Si", 0.2031, 0.4272, 0.84], ["N", 0.2703, 0.6429, 0.235], ["O", 0.6681, 0.7071, 0.56], ["O", 0.2046, 0.8171, 0.8813], ["O", 0.7419, 0.9638, 0.5358], ["Si", 0.5011, 0.1565, 0.8062], ["O", 0.2522, 0.1648, 0.5326], ["N", 0.9008, 0.7931, 0.6549], ["O", 0.6532, 0.7476, 0.2206], ["Mg", 0.591, 0.3267, 0.2674], ["Si", 0.3147, 0.2177, 0.4741], ["Mg", 0.0375, 0.7428, 0.4554], ["O", 0.9847, 0.1848, 0.5523], ["Si", 0.2926, 0.7392, 0.44], ["Si", 0.7756, 0.4629, 0.4425], ["N", 0.8789, 0.7662, 0.7524], ["O", 0.4249, 0.5068, 0.2492], ["O", 0.2167, 0.9513, 0.3328], ["O", 0.4381, 0.2227, 0.8472], ["O", 0.3134, 0.3515, 0.691], ["O", 0.7465, 0.515, 0.5736], ["O", 0.2559, 0.3266, 0.87], ["Mg", 0.5043, 0.6782, 0.7869], ["Si", 0.6935, 0.044, 0.7975], ["Si", 0.0598, 0.2316, 0.6089], ["O", 0.2384, 0.4578, 0.3916], ["O", 0.5977, 0.2748, 0.7605], ["O", 0.0637, 0.6509, 0.8056], ["N", 0.0974, 0.095, 0.6228], ["O", 0.0989, 0.3026, 0.4641], ["Mg", 0.8612, 1.0, 0.323], ["O", 0.4543, 0.2006, 0.467], ["O", 0.5265, 0.4692, 0.8894], ["Si", 0.6457, 0.0784, 0.275], ["Mg", 0.7879, 0.0542, 0.674], ["N", 0.9782, 0.4214, 0.36], ["O", 0.021, 0.6788, 0.3156], ["O", 0.7964, 0.5245, 0.7943], ["N", 0.1459, 0.3512, 0.7775], ["O", 0.5422, 0.6248, 0.4072], ["O", 0.1856, 0.4128, 0.2969], ["O", 0.4611, 0.0883, 0.3755], ["O", 0.6232, 0.1288, 0.8319], ["O", 0.3978, 0.1894, 0.2929], ["O", 0.1532, 0.6926, 0.4036], ["Si", 0.3192, 0.709, 0.5303], ["Si", 0.5191, 0.7438, 0.6712], ["O", 0.8444, 0.4378, 0.4938], ["Si", 0.565, 0.7086, 0.3528], ["N", 0.4211, 0.4154, 0.7863], ["N", 0.4679, 0.9752, 0.2842], ["Si", 0.9026, 0.0415, 0.5192], ["Mg", 0.2739, 0.2142, 0.3517], ["Mg", 0.3576, 0.7933, 0.8585], ["N", 0.0393, 0.1898, 0.3613], ["O", 0.4798, 0.776, 0.5427], ["N", 0.6297, 0.8793, 0.6325], ["O", 0.4122, 0.7461, 0.7129], ["Si", 0.271, 0.3203, 0.7518], ["Mg", 0.6485, 0.4149, 0.6364], ["Si", 0.1386, 0.039, 0.5673], ["Si", 0.7604, 0.7131, 0.7007], ["Si", 0.2227, 0.0071, 0.7602], ["O", 0.0381, 0.3785, 0.8545], ["N", 0.2728, 0.5973, 0.4789], ["N", 0.7029, 0.3064, 0.41], ["Si", 0.2485, 0.4443, 0.455], ["N", 0.1348, 0.9256, 0.7035], ["Si", 0.0239, 0.9758, 0.6712], ["Si", 0.6297, 0.8301, 0.5703], ["Si", 0.5134, 0.4727, 0.4261], ["N", 0.3347, 0.5999, 0.8454], ["O", 0.9554, 0.2414, 0.6501], ["Mg", 0.8064, 0.6123, 0.3155], ["Si", 0.9974, 0.7545, 0.7047], ["N", 0.8879, 0.3555, 0.7633], ["O", 0.6564, 0.1987, 0.2312], ["Si", 0.16, 0.7865, 0.5498], ["Si", 0.0121, 0.591, 0.3686], ["O", 0.6509, 0.4987, 0.4637], ["Mg", 0.4675, 0.9263, 0.737], ["O", 0.111, 0.9248, 0.8082], ["O", 0.492, 0.9471, 0.9044], ["O", 0.6745, 0.8731, 0.3571], ["O", 0.6617, 0.659, 0.8177], ["O", 0.1891, 0.9278, 0.5807], ["Si", 0.3842, 0.0468, 0.3166], ["O", 0.9452, 0.8649, 0.305], ["Mg", 0.3085, 0.8357, 0.2329], ["O", 0.9807, 0.9494, 0.5379], ["Mg", 0.5706, 0.5045, 0.5395], ["Si", 0.7248, 0.2565, 0.7306], ["O", 0.9199, 0.7385, 0.8595], ["Si", 0.3601, 0.4263, 0.6344], ["N", 0.2638, 0.8166, 0.4949], ["Mg", 0.5764, 0.9795, 0.374], ["O", 0.9354, 0.022, 0.7076], ["N", 0.4787, 0.3502, 0.3813], ["Si", 0.8886, 0.5195, 0.5491], ["O", 0.7342, 0.0021, 0.2536], ["O", 0.6755, 0.545, 0.6923], ["O", 0.2061, 0.148, 0.76], ["Si", 0.9717, 0.2835, 0.8], ["Si", 0.0813, 0.8484, 0.2943], ["O", 0.6358, 0.7456, 0.715], ["N", 0.1944, 0.1323, 0.428], ["Si", 0.813, 0.679, 0.8104], ["O", 0.1484, 0.8612, 0.2388], ["Si", 0.1009, 0.3661, 0.3521], ["O", 0.4375, 0.5959, 0.6399], ["N", 0.7334, 0.1498, 0.3306], ["O", 0.6726, 0.5154, 0.2399], ["N", 0.8665, 0.1066, 0.8095], ["O", 0.4348, 0.8269, 0.4116], ["Si", 0.7916, 0.3144, 0.3514], ["Mg", 0.9674, 0.0043, 0.7815], ["Mg", 0.8552, 0.7407, 0.575], ["Mg", 0.6056, 0.4559, 0.7594], ["O", 0.6414, 0.6444, 0.3141], ["O", 0.9146, 0.0497, 0.4567], ["O", 0.2125, 0.3741, 0.6031], ["Si", 0.942, 0.533, 0.7673], ["N", 0.887, 0.6013, 0.405], ["N", 0.6754, 0.0843, 0.733], ["Si", 0.5936, 0.5987, 0.2521], ["N", 0.3749, 0.0166, 0.7739], ["Si", 0.3205, 0.5594, 0.2751], ["Si", 0.4105, 0.3581, 0.8492], ["Mg", 0.9474, 0.4223, 0.6586], ["O", 0.7544, 0.4095, 0.3137], ["O", 0.5645, 0.8814, 0.8047], ["Si", 0.5242, 0.2367, 0.4077], ["N", 0.9896, 0.6968, 0.5329], ["N", 0.3808, 0.4065, 0.4739], ["O", 0.4206, 0.666, 0.3215], ["O", 0.4707, 0.3937, 0.605], ["O", 0.7357, 0.3196, 0.6735], ["Si", 0.0596, 0.1642, 0.4261], ["O", 0.956, 0.4622, 0.5881], ["H", 0.1818, 0.5766, 0.2154], ["H", 0.689, 0.9093, 0.2368], ["H", 0.737, 0.2445, 0.2084], ["H", 0.7229, 0.7649, 0.1941], ["H", 0.5597, 0.0303, 0.8845], ["H", 0.4428, 0.978, 0.9271], ["H", 0.3944, 0.5968, 0.8756], ["H", 0.5925, 0.5573, 0.8722]]}, "structure_after_r2scan": {"lattice_angstrom": [[11.0, 0.0, 0.0], [-5.5, 9.526, 0.0], [0.0, 0.0, 25.781]], "sites_fractional": [["Mo", 0.157, 0.6358, 0.0591], ["S", 0.8243, 0.3032, 0.9976], ["S", 0.8256, 0.3039, 0.1187], ["Mo", 0.3241, 0.9709, 0.0579], ["S", 0.9922, 0.6363, 0.9976], ["S", 0.9908, 0.6369, 0.1193], ["Mo", 0.1582, 0.1369, 0.0577], ["S", 0.8254, 0.804, 0.9975], ["S", 0.8262, 0.803, 0.1179], ["Mo", 0.3242, 0.47, 0.0575], ["S", 0.991, 0.1365, 0.9972], ["S", 0.9928, 0.1375, 0.1188], ["Mo", 0.4918, 0.8036, 0.059], ["S", 0.1573, 0.4706, 0.9973], ["S", 0.1578, 0.4683, 0.1187], ["Mo", 0.4916, 0.3047, 0.0578], ["S", 0.1581, 0.9702, 0.9969], ["S", 0.1582, 0.9712, 0.1184], ["Mo", 0.6575, 0.6364, 0.0577], ["S", 0.325, 0.3037, 0.997], ["S", 0.3247, 0.3038, 0.1184], ["Mo", 0.8256, 0.9708, 0.0586], ["S", 0.4913, 0.6382, 0.9972], ["S", 0.4894, 0.6344, 0.1183], ["Mo", 0.658, 0.1366, 0.0585], ["S", 0.3233, 0.8008, 0.9991], ["S", 0.3247, 0.8059, 0.1195], ["Mo", 0.825, 0.4707, 0.0582], ["S", 0.4921, 0.1385, 0.9979], ["S", 0.4905, 0.1376, 0.1185], ["Mo", 0.9928, 0.8035, 0.0579], ["S", 0.6596, 0.471, 0.9973], ["S", 0.6576, 0.4702, 0.1183], ["Mo", 0.9916, 0.3031, 0.0579], ["S", 0.6594, 0.9699, 0.9986], ["S", 0.6587, 0.9706, 0.1194], ["N", 0.9882, 0.604, 0.7073], ["Si", 0.0843, 0.7863, 0.8437], ["O", 0.2275, 0.708, 0.5821], ["Si", 0.2034, 0.4312, 0.841], ["N", 0.2678, 0.6441, 0.2336], ["O", 0.6686, 0.7114, 0.5607], ["O", 0.2083, 0.8222, 0.8816], ["O", 0.7425, 0.9693, 0.5374], ["Si", 0.5018, 0.1612, 0.8068], ["O", 0.2532, 0.1698, 0.5333], ["N", 0.9002, 0.7971, 0.6559], ["O", 0.6526, 0.751, 0.2189], ["Mg", 0.5903, 0.3317, 0.2671], ["Si", 0.3133, 0.2207, 0.4742], ["Mg", 0.0361, 0.7505, 0.4551], ["O", 0.9869, 0.1904, 0.5523], ["Si", 0.2923, 0.7443, 0.4406], ["Si", 0.7748, 0.4671, 0.4422], ["N", 0.8782, 0.7701, 0.7532], ["O", 0.425, 0.5115, 0.2485], ["O", 0.2167, 0.9558, 0.3324], ["O", 0.438, 0.2256, 0.8483], ["O", 0.3133, 0.3531, 0.6916], ["O", 0.7472, 0.5189, 0.5736], ["O", 0.2569, 0.3312, 0.8711], ["Mg", 0.5054, 0.6821, 0.7881], ["Si", 0.6925, 0.0476, 0.7985], ["Si", 0.0603, 0.2367, 0.6093], ["O", 0.2375, 0.4646, 0.3919], ["O", 0.5987, 0.2795, 0.7612], ["O", 0.0655, 0.6538, 0.8067], ["N", 0.0969, 0.0998, 0.6231], ["O", 0.0982, 0.3072, 0.4638], ["Mg", 0.8606, 0.0059, 0.3231], ["O", 0.4528, 0.2032, 0.4667], ["O", 0.5276, 0.4729, 0.8898], ["Si", 0.6455, 0.0823, 0.2752], ["Mg", 0.7883, 0.0594, 0.6744], ["N", 0.9776, 0.4256, 0.36], ["O", 0.0231, 0.6834, 0.3158], ["O", 0.7979, 0.5292, 0.7949], ["N", 0.1467, 0.3553, 0.7785], ["O", 0.5411, 0.6282, 0.4065], ["O", 0.1857, 0.4173, 0.2971], ["O", 0.4612, 0.0925, 0.3748], ["O", 0.6234, 0.1335, 0.8326], ["O", 0.3975, 0.1938, 0.2925], ["O", 0.1534, 0.6982, 0.404], ["Si", 0.3197, 0.7144, 0.5311], ["Si", 0.5191, 0.7472, 0.6725], ["O", 0.8443, 0.4425, 0.4934], ["Si", 0.5639, 0.7124, 0.3522], ["N", 0.4212, 0.4177, 0.7871], ["N", 0.4676, 0.9802, 0.2831], ["Si", 0.9025, 0.0464, 0.5196], ["Mg", 0.2704, 0.2142, 0.3523], ["Mg", 0.3634, 0.8007, 0.8573], ["N", 0.0402, 0.1948, 0.3615], ["O", 0.4798, 0.7798, 0.544], ["N", 0.6304, 0.8817, 0.6339], ["O", 0.4118, 0.7506, 0.7138], ["Si", 0.271, 0.3237, 0.7525], ["Mg", 0.6496, 0.4192, 0.6367], ["Si", 0.1383, 0.0439, 0.5675], ["Si", 0.7601, 0.7172, 0.7015], ["Si", 0.2229, 0.0116, 0.7606], ["O", 0.0383, 0.3805, 0.8556], ["N", 0.2725, 0.6021, 0.4797], ["N", 0.7017, 0.3102, 0.4099], ["Si", 0.2478, 0.4492, 0.4552], ["N", 0.1347, 0.9306, 0.704], ["Si", 0.0238, 0.9805, 0.6716], ["Si", 0.6302, 0.8342, 0.5714], ["Si", 0.5114, 0.476, 0.426], ["N", 0.3351, 0.6039, 0.8463], ["O", 0.956, 0.2464, 0.6505], ["Mg", 0.8073, 0.6176, 0.316], ["Si", 0.9978, 0.7591, 0.7056], ["N", 0.8883, 0.3596, 0.7645], ["O", 0.6599, 0.205, 0.2317], ["Si", 0.1605, 0.7917, 0.5501], ["Si", 0.0128, 0.5954, 0.369], ["O", 0.6499, 0.5027, 0.4634], ["Mg", 0.4673, 0.9325, 0.7357], ["O", 0.1121, 0.9266, 0.8084], ["O", 0.4867, 0.9549, 0.9058], ["O", 0.6734, 0.8769, 0.357], ["O", 0.663, 0.6629, 0.8191], ["O", 0.188, 0.9322, 0.5813], ["Si", 0.3843, 0.0512, 0.316], ["O", 0.9435, 0.8661, 0.3052], ["Mg", 0.3073, 0.8375, 0.2339], ["O", 0.9806, 0.9541, 0.538], ["Mg", 0.5721, 0.509, 0.5398], ["Si", 0.7262, 0.2612, 0.7315], ["O", 0.922, 0.7417, 0.8603], ["Si", 0.3604, 0.4301, 0.6352], ["N", 0.2652, 0.8221, 0.4956], ["Mg", 0.578, 0.9855, 0.3758], ["O", 0.9347, 0.0265, 0.7078], ["N", 0.4756, 0.3525, 0.3815], ["Si", 0.8892, 0.5233, 0.5488], ["O", 0.7341, 0.0058, 0.2538], ["O", 0.6756, 0.5492, 0.6928], ["O", 0.2037, 0.1511, 0.7614], ["Si", 0.9719, 0.2868, 0.8009], ["Si", 0.081, 0.8515, 0.2943], ["O", 0.6342, 0.7476, 0.7168], ["N", 0.1911, 0.1325, 0.429], ["Si", 0.8144, 0.6832, 0.8114], ["O", 0.1471, 0.8634, 0.2386], ["Si", 0.101, 0.3709, 0.3524], ["O", 0.4365, 0.599, 0.6415], ["N", 0.7339, 0.1539, 0.3307], ["O", 0.6732, 0.5206, 0.2388], ["N", 0.8658, 0.1098, 0.8102], ["O", 0.4349, 0.8307, 0.412], ["Si", 0.7909, 0.3187, 0.3515], ["Mg", 0.9674, 0.0085, 0.7815], ["Mg", 0.8554, 0.7445, 0.5755], ["Mg", 0.6067, 0.4605, 0.76], ["O", 0.6407, 0.6485, 0.3134], ["O", 0.9128, 0.0545, 0.4571], ["O", 0.2132, 0.3793, 0.6038], ["Si", 0.9435, 0.5372, 0.7681], ["N", 0.8866, 0.6056, 0.4047], ["N", 0.6758, 0.0888, 0.734], ["Si", 0.5936, 0.6031, 0.2514], ["N", 0.376, 0.0226, 0.774], ["Si", 0.3193, 0.5625, 0.2744], ["Si", 0.4107, 0.3612, 0.85], ["Mg", 0.9494, 0.4283, 0.6586], ["O", 0.7534, 0.4138, 0.3136], ["O", 0.5624, 0.8853, 0.8062], ["Si", 0.5232, 0.2405, 0.4076], ["N", 0.9901, 0.7009, 0.5331], ["N", 0.3792, 0.4098, 0.4737], ["O", 0.4203, 0.6706, 0.3205], ["O", 0.4712, 0.3986, 0.6055], ["O", 0.7374, 0.3249, 0.6744], ["Si", 0.0585, 0.1677, 0.4264], ["O", 0.956, 0.4651, 0.5878], ["H", 0.1745, 0.5777, 0.2167], ["H", 0.6884, 0.9142, 0.2363], ["H", 0.7487, 0.2576, 0.2138], ["H", 0.732, 0.772, 0.1966], ["H", 0.5586, 0.0384, 0.8873], ["H", 0.4255, 0.9833, 0.9222], ["H", 0.394, 0.6007, 0.8767], ["H", 0.5933, 0.5608, 0.8723]]}, "definitions": "The barrier for holes is the channel's valence edge less the insulator's, and that for electrons is the insulator's conduction edge less the channel's. By our own rule, the glass's valence edge passes over one filled level for every 20 anions, which in oxides usually puts it 0.2 to 0.7 eV under the highest, and with nitrogen can put it further. Its conduction edge passes over up to as many empty levels that are spread over fewer than ten atoms.", "run_times": ["r²SCAN and HSE06 on the channel in our DFT code, 2 runs (3 to 12 atoms): 8 to 30 s each on 16 vCPUs (AMD EPYC, Intel Xeon).", "melt, quench and vibrations of the glass with PET-MAD, 6 runs (124 atoms): 2,067 to 3,829 s each on 4 vCPUs (AMD EPYC).", "r²SCAN relaxation of the glass in our DFT code, 6 runs (124 atoms): 126 to 551 s each on 16 vCPUs (AMD EPYC, Intel Xeon).", "levels of the glass in our DFT code, once with HSE06 and twice with dielectric-dependent PBE0, 6 runs (124 atoms): 183 to 362 s each on 16 vCPUs (AMD EPYC, Intel Xeon).", "melt and quench of the film with PET-MAD, 16 runs (150 atoms): 918 to 3,457 s each on 4 vCPUs (AMD EPYC, Intel Xeon).", "relaxation of the sheet on the film with PET-MAD and D3, 16 runs (186 atoms): 494 to 1,458 s each on 4 vCPUs (AMD EPYC).", "r²SCAN+rVV10 relaxation of the stack in our DFT code, 16 runs (186 atoms): 57 to 361 s each on 16 vCPUs (AMD EPYC, Intel Xeon)."]}